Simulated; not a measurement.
{"formula": "CoMn2(PO4)3", "space_group": "P-1", "property": "effective masses", "method": {"name": "r²SCAN+U without spin–orbit coupling or phonons, as the bare bands' conductivity masses, averaged over each edge's carriers at 300 K", "program": "The DFT code and BoltzTraP2 26.3.1", "known_error": "We have no test on magnets, whose masses depend strongly on the functional and the U."}, "notes": ["A carrier's mass is the harmonic mean over directions.", "The distance to the next band is the least at one k-point, among the states within 0.1 eV of the edge.", "A density-of-states mass is that of one band with both spins which would hold as many carriers.", "The moments are held in their order, which a real crystal may have lost at 300 K. Another order, even of nearly the same energy, can halve or double a heavy mass.", "Values are capped at 50 mₑ. A heavier mass is only rough, and the interpolation's noise can make it far too light.", "These masses can depend strongly on the U, and with the same U two codes differed by a quarter in one of our tests. Real carriers in such a crystal may hop as small polarons, which are left out.", "Coordinates of k are in the reciprocal axes of the conventional cell.", "The remaining notes are on the crystal's structure and ground state.", "In our tests on oxides, the gap in r²SCAN with a U missed measured ones by 0.5 eV on average, and was about as often too wide as too narrow.", "r²SCAN+U can choose the wrong magnetic order, or give one to a crystal that really has none.", "With a U, an order of the d orbitals can distort a crystal far more than it really does."], "caution": "Some of these results are doubtful; see the notes after them.", "values": {"electron_mass_mₑ": 1.3, "electron_masses_by_direction_mₑ": {"at 4° from [1−10]": 0.84, "at 3° from [110]": 0.95, "normal to the ab plane": "over 50"}, "electron_density_of_states_mass_mₑ": 2.0, "effective_density_of_conduction_states_at_300_K_per_cm3": 7.3e+19, "conduction_bottom_at": "zone-boundary point k = (0, 0, 0.5)", "distance_to_the_next_conduction_band_of_its_spin_eV": 0.21, "distance_to_the_conduction_bottom_of_the_other_spin_eV": 0.02, "hole_mass_mₑ": 2.4, "hole_masses_by_direction_mₑ": {"at 11° from the normal to the ab plane": 1.1, "at 11° from b": 5.3, "at 14° from a": 8.0}, "hole_density_of_states_mass_mₑ": 2.2, "effective_density_of_valence_states_at_300_K_per_cm3": 8.5e+19, "valence_top_at": "zone-boundary point k = (0.5, 0, −0.5)", "distance_to_the_next_valence_band_of_its_spin_eV": 0.58, "distance_to_the_valence_top_of_the_other_spin_eV": 0.03}, "structure": {"cell": {"a": 8.214, "b": 8.401, "c": 8.422, "alpha": 118.94, "beta": 119.04, "gamma": 90.3}, "sites": [["Co", "1a", 0, 0, 0], ["Co", "1e", 0.5, 0.5, 0], ["Mn", "2i", 0.1381, 0.8545, 0.7119], ["Mn", "2i", 0.3584, 0.6424, 0.2843], ["P", "2i", 0.0474, 0.5451, 0.7972], ["P", "2i", 0.2498, 0.0378, 0.4963], ["P", "2i", 0.4601, 0.2552, 0.2192], ["O", "2i", 0.0263, 0.3929, 0.592], ["O", "2i", 0.0597, 0.7443, 0.8314], ["O", "2i", 0.0872, 0.0574, 0.3169], ["O", "2i", 0.1178, 0.4953, 0.1779], ["O", "2i", 0.1896, 0.0045, 0.6233], ["O", "2i", 0.2502, 0.5672, 0.9867], ["O", "2i", 0.2591, 0.1045, 0.0526], ["O", "2i", 0.3116, 0.8767, 0.3732], ["O", "2i", 0.3829, 0.8115, 0.8169], ["O", "2i", 0.4151, 0.2351, 0.6748], ["O", "2i", 0.4506, 0.4257, 0.1871], ["O", "2i", 0.4908, 0.6789, 0.5545]], "relaxed_in": "r²SCAN+U (U = 2.3 eV on Co and 1.7 eV on Mn)", "starting_structure": "a calculated one from the Materials Project"}, "ground_state": {"method": "r²SCAN+U", "program": "dft", "energy_above_hull_meV_per_atom": 34, "magnetic_order": "ferrimagnetic", "kind_of_order_is_decided_in_this_method": false}, "notes_on_the_results": {"notes": ["Electrons, whose edge lies at the zone-boundary point k = (0, 0, 0.5): 0.84 mₑ at 4° from [1−10], 0.95 at 3° from [110] and 61 normal to the ab plane, with a harmonic mean of 1.33. Their density-of-states mass, that of one band with both spins which would hold as many carriers as all their valleys do, is 2.04 mₑ. At the edge's own wavevector, the next band of its spin lies 0.31 eV higher. Among the states within 0.1 eV of the edge, that vertical distance falls to about 0.21 eV. The other spin's edge lies about 0.02 eV higher.", "The gap of these bands, 0.84 eV, is well under HSE06's, 2.11, but HSE06 can overstate the gaps of such compounds, so either may be the nearer.", "The remaining notes are on the crystal's structure and ground state.", "The crystal's relaxation began in space group R-3c with 36 atoms in the primitive cell, and didn't keep that symmetry.", "The magnetic order is undecided, since the lowest states are too close to rank with confidence."]}, "run_times": {"this_property": ["r²SCAN+U single point with band energies, 5 runs (36 atoms, 5×5×5 k-mesh, spin-polarised): from 2.0 min (bands at 63 k-points) to 6.3 min (bands at 320 k-points) on 16 vCPUs (AMD EPYC), summing to 22 min.", "BoltzTraP2, band interpolation and Boltzmann transport (36 atoms, 6 bands, 581 irreducible k-points): 6 s on 4 vCPUs (Intel Xeon).", "Together these used 5.8 vCPU-hours."]}}